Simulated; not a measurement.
{"formula": "MgAl2TiO6", "space_group": "R3", "property": "point defect", "of": {"defect": "Mg vacancy"}, "method": {"name": "r²SCAN supercell at one k-point, searched from several starting structures in PBEsol, corrected for its size, and set against HSE06's band edges", "program": "VASP 6.6.1, with our DFT code for the band edges and the permittivity, and pydefect 0.10.1 for the correction", "known_error": "This sort of defect wasn't checked systematically, but donors' levels deeper than 0.1 eV were 0.4 eV from measured ones on average, and anion vacancies' 0.6 eV, and localised holes were up to 0.8 eV too deep; formation energies were 0.5 eV off for Schottky and Frenkel pairs, nearly all in halides, and a like calculation of neutral oxygen vacancies was 0.8 eV off."}, "notes": ["Charges from +4 to −2 were calculated, in a supercell of 80 atoms whose images lie 9.8 Å apart. There, at one mean-value k-point, away from Γ, VASP relaxed 56 defect structures with PBEsol, and then, with r²SCAN, the best at each charge that the defect held. A relaxation stops, often at its first step in the second functional, once it is predicted to gain under 4 meV more in the first or 8 meV in the second, and that gain is counted. One that runs out of steps may have up to 50 meV left. The size correction (after Kumagai and Oba) uses a static permittivity of 13.8 to 15.0 by axis.", "At a charge of 0 or above, the vacancy's holes can bond the anions around it in many ways. So further starting structures brought those anions together, or moved one towards the empty site. The most promising new structures, if any, were also relaxed in r²SCAN, and count where it finds them clearly lower. A still lower one isn't ruled out.", "Each charge's spin was chosen at a k-point that splits degenerate levels, and in PBEsol unless another came close there, so a higher one may be the true one. Only the nearest neighbours are listed, so longer bonds may be left out. In such a compound of Ti, HSE06's gap may be too wide as well as too narrow, and the levels' depths err with it. The edges' error also passes into the formation energies of charged states, and of those with a shallow or localised carrier.", "The remaining notes are on the crystal's structure and ground state.", "In a wide-gap oxide of Ti, V, Nb, Ta, Mo or W, the gap in r²SCAN is typically 0 to 15% below the measured edge of absorption, by our tests."], "caution": "Some of these results are doubtful; see the notes after them.", "structure": {"cell": {"a": 4.918, "c": 13.263}, "sites": [["Mg", "3a", 0, 0, 0], ["Al", "3a", 0, 0, 0.2132], ["Al", "3a", 0, 0, 0.7088], ["Ti", "3a", 0, 0, 0.5036], ["O", "9b", 0.03, 0.3474, 0.7814], ["O", "9b", 0.0552, 0.7004, 0.2782]], "relaxed_in": "r²SCAN", "starting_structure": "a calculated one from the Alexandria database"}, "values": {"host_band_gap_eV": 5.24, "stable_charges": null, "transition_levels": [{"charges": "0/-1", "above_valence_band_eV": null, "below_conduction_band_eV": null}, {"charges": "-1/-2", "above_valence_band_eV": 1.94, "below_conduction_band_eV": 3.3, "kind": "hole localised at the defect"}], "formation_energy_with_fermi_level_at_valence_band_top_eV": {"+3": null, "+2": 2.32, "0": null, "-1": 5.13, "-2": 7.07}, "formation_energy_with_fermi_level_in_mid_gap_eV": 1.83, "growth_for_these_energies": {"favours_the_defect": "most", "chemical_potentials_from_elements_at_0_K_eV": {"Mg": -5.14}, "in_equilibrium_with": ["the phases into which the crystal would decompose, in its place", "O₂ gas at 1000 K and 1 bar", "solid Al₂O₃ from the Materials Project", "solid MgAl₂O₄ from the Materials Project"]}, "opposite_growth": {"chemical_potentials_from_elements_at_0_K_eV": {"Mg": -2.44}, "in_equilibrium_with": ["the phases into which the crystal would decompose, in its place", "solid Al₂O₃ from the Materials Project", "solid MgAl₂O₄ from the Materials Project", "solid MgTi₂O₅ from the Materials Project", "solid Mg₁₁Ti₂₅O₆₀ from the Materials Project"], "adds_to_formation_energy_eV": 2.7}, "unpaired_electrons": {"-1": 1, "-2": 0}, "capture_of_a_carrier": {"charge_before": -1, "captures": "electron", "zero_phonon_line_eV": 3.3, "relaxation_energy_eV": 1.32, "mean_phonon_energy_meV": 73, "huang_rhys_factor": 17.9, "classical_barrier_to_nonradiative_capture_eV": 0.75, "emission_peak_if_radiative_eV": 1.99, "emission_width_at_300_K_eV": 0.78}}, "ground_state": {"method": "r²SCAN", "program": "our DFT code", "energy_above_hull_meV_per_atom": 46, "magnetic_order": "none"}, "notes_on_the_results": {"notes": ["Aligned by the mean electrostatic potential, HSE06's valence-band top lies 0.80 eV below r²SCAN's, and its conduction-band bottom 0.55 eV above r²SCAN's, whose gap is 3.89 eV with the supercell's settings. Unless it is said below, a deep level stays put while those edges move, so its depth changes by that edge's shift.", "At the level (−1/−2) the hole is localised on a single O (one with 2 Al and 1 Ti neighbours). Its energy is taken from the orbital that it empties, in the distorted cell with that orbital filled, since r²SCAN would spread it out, and moves with the valence-band top from r²SCAN to HSE06.", "At a charge of −2, its 6 nearest O (at first 2.00 to 2.16 Å away) move about 0.1 Å outwards. At a charge of +2, with two unpaired electrons and 72% of the atoms' spin on two O, one O atom nearby moves 2.1 Å, into the empty site, and then has 1 O at 1.31 Å. At a charge of +3, with one unpaired electron and 73% of the atoms' spin on two O, one O atom nearby moves 2.0 Å, into the empty site, and then has 2 O at 1.33 to 1.42 Å. At a charge of −1 the defect has the localised hole. 72% of its orbital is on one O, with 14% on another O nearby. The first O's 2 bonds to Al, of 1.81 to 1.88 Å, lengthen by 0.06 Å, and its bond to Ti, of 1.92 Å, lengthens by 0.19 Å.", "At a charge of +4 it or the atoms near it can rearrange, but the best such structure that was found didn't come out stable: one O atom nearby moves 1.9 Å, into the empty site, and then has 2 O at 1.25 to 1.50 Å, while one other O atom moves 1.0 Å towards the site.", "These energies put the crystal 46 meV per atom above its competing phases of other formulas, so it is taken as level with them, which narrows the chemical potentials' range or fixes them.", "At a charge of −1 the defect can capture an electron from the conduction-band bottom, which frees 3.30 eV. The atoms then move, by 1.6 amu^½ Å in mass-weighted distance, and give 1.32 eV to phonons, so the emission peaks at 1.99 eV. Of that relaxation, 0.41 eV is the correction for the cell's size, mostly for the ions' polarisation beyond it. The motion and its forces are only those within the cell. By the forces that set off that motion, the phonons' mean energy is 73 meV, and so the Huang–Rhys factor is 18. That makes the band 0.73 eV wide at half its height in the cold, and 0.78 eV at 300 K. The two states' parabolas cross 0.75 eV up, which is the classical barrier to capture without light. Any error in HSE06's gap passes into these energies. Stiff modes rule the phonons' mean energy, so the Huang–Rhys factor is a lower bound. The electron is taken from its band's edge, though by this method it first traps itself in this crystal, by 0.86 eV, which would lower the zero-phonon line by as much. In our tests in GaN, this method's emission peaks were 0.15 to 0.9 eV too low.", "Where this defect's charge is +4, +3 or +2, an atom has left its site, or a carrier lies some way off, so the defect has no clear centre. The size correction's point charge is then put at whichever of several places, among the defect's parts, makes the correction largest. One point charge describes so extended a defect only roughly, so those energies and their levels are less sure.", "These further numbers aren't settled. States at a charge of +1 and 0 aren't counted, since this method can't put a further, loosely held hole on the same footing as the trapped first one. If they are counted, then by r²SCAN's own states, at +4, +3, +2, +1, 0, −1 and −2, without the trapped one, (+2/+1) lies 0.83 eV above the valence-band top, (+1/0) lies 1.02 eV above the valence-band top and (0/−1) lies 1.28 eV above the valence-band top.", "By this method a hole also traps itself in the perfect crystal, by 0.71 eV, so no more than the rest of its depth binds it to the defect. Whether a charge more positive than 0 is stable isn't known, since that turns on an energy that this method can't give.", "These numbers aren't settled, and are only for information. The charges that came out stable are +3, +2, −1 and −2.", "O₂ is taken as no richer than at 1000 K and 1 bar, and all else is at 0 K. With the Fermi level near enough to the conduction-band bottom its energy is below zero, so it would form until it had pushed the Fermi level back.", "Separate calculations, on this crystal or similar ones, suggest that, at a charge of 0, the vacancy may have a lower structure than this search found, in which an atom of another element has left its own site for the empty one. So the values that this is estimated to change most aren't given, and others may be off by some tenths of an eV. The other values and notes are for the structures that were found, which may persist behind a barrier that wasn't calculated.", "At one or more charges, the potentials at the distant atoms, on which the correction for the supercell's size is aligned, disagree among themselves. So that correction is unusually uncertain there, and the values that it's likeliest to spoil aren't given."]}, "run_times": {"this_property": ["Our DFT code, r²SCAN single point (10 atoms, 100 k-points): 6 s on 4 vCPUs (Intel Xeon).", "Our DFT code, HSE06 single point with band energies (10 atoms, 4×4×4 k-mesh, bands at 2 k-points): 18 s on 16 vCPUs (Intel Xeon).", "Our DFT code, r²SCAN single point with band energies (10 atoms, 6×6×6 k-mesh, bands at 4 k-points): 11 s on 4 vCPUs (Intel Xeon).", "Our DFT code, r²SCAN DFPT Γ-point phonons, permittivity and Born charges with their ground state (10 atoms, 100 k-points, further k-points of its own for the field's response): 15 s on 16 vCPUs (Intel Xeon).", "pydefect, finite-size charge corrections, 64 runs: 2 to 4 s each on 4 vCPUs, summing to 2.6 min.", "Its runs, timed or not, include those on the perfect crystal, and any on an element, but not those behind its hull of competing phases."]}}